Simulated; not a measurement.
{"fragment": "SiClF2", "formula": "SiClF2", "face": "NiSi(010)", "about": "Part of a network of reactions for the thermal atomic layer deposition of NiSi on itself. The slab was cut from the crystal at rev-vdW-DF2's lattice (a = 5.156, b = 3.364, c = 5.600 Å), and is 6.7 Å thick, with its lowest 40% of atoms held and Ni and Si outermost. In rev-vdW-DF2 its surface energy is 16% above that of the lowest face that was tried, (111), at chemical potentials midway between those of the film's equilibria with its two neighbouring solids. In rev-vdW-DF2's tests of this slab with Cl, CO and an adatom, a finer k-mesh than the energies' moved an energy of adsorption by up to 0.01 eV (0.9%), a wider cell (where the site was the same) by 0.05 eV (3.9%), and more held layers by 0.03 eV (2.3%), where the percentages are of those energies' mean size. Large adsorbates in the wide cell also shift the top atoms sideways, by up to 0.5 Å, which those tests don't cover. ", "method": "Plane-wave PAW DFT. rev-vdW-DF2 made the structures and vibrations, from starts that learned potentials proposed, and r²SCAN+rVV10, optB88-vdW and RPBE are single points on those structures. optB88-vdW is close kin to rev-vdW-DF2, so their agreement shows little, and RPBE has no dispersion, so it binds large fragments too weakly. A star marks what is adsorbed. Each fragment is alone in its cell on a clean face, where a film that grows is crowded and rough. Energies are electronic, with no zero-point energy unless they say so. The slab is Ni40Si40, with its lowest 32 atoms held, in a cell of 1.16 nm² by 22.5 Å, with a dipole correction. Its k-mesh is 2×2 shifted for structures and 3×3 shifted for energies, which are extrapolated from a Gaussian smearing of 0.2 eV. Each energy had a search for lower electronic states. rev-vdW-DF2's also tested for a magnet, and the other methods have spin only where it found one. Free molecules and solids were relaxed in rev-vdW-DF2 too, in cells and meshes of their own, and each method has one cutoff for them and the slab. Atoms count as bonded within 1.22 times the sum of their covalent radii plus 0.1 Å, and hollows of different stacking aren't told apart. Wavenumbers are with the slab held still, so by the reduced mass the stretch of a bond to one of its atoms is too low, by up to about half where that atom is much the lighter.", "search": "The learned potential PET-MAD relaxed 112 starts, which were made by docking it at random sites. It then tried 64 changes to the lowest. Another learned potential relaxed 144 more starts. DFT relaxed 5 of the proposed structures.", "known_errors": ["Against 9 binding energies of H, O and small molecules on Ru, Rh and Ir, derived from measurements, the mean absolute error was 0.33 eV (29% of the mean size) in rev-vdW-DF2, 0.49 (43%) in r²SCAN+rVV10, 0.33 (29%) in optB88-vdW and 0.29 (25%) in RPBE. In rev-vdW-DF2, all of them were too strong. RPBE's error is mostly that of NH₃ and two alkanes, which it binds too weakly or not at all. In rev-vdW-DF2, 7 differences between them of over 0.2 eV (0.61 on average) were 25% off, and 100% had the right sign. So rev-vdW-DF2 missed our pass mark (0.2 eV and 25%, with differences under 50% off and 85% right in sign). Trends between faces are barely tested. No measured case had a halogen, a precursor or a large ligand, or was on Mo or a compound.", "A random 75 early fragments were searched again, about three times as hard and from another seed. In rev-vdW-DF2 that found a state over 0.1 eV lower (3% of a mean formation energy) in 6 of them, by at most 0.8 eV. The larger ones among them had had about 50 to 65 starts on PET-MAD, where later ones have 112."], "first_starts_that_became_something_else_on_PET-MAD": {"SiClF* + F*": 5, "SiF2* + Cl*": 4, "SiCl* + 2 F*": 1}, "formation_energy_eV": {"reaction": "2 HF(g) + SiH4(g) + HCl(g) → SiClF2* + 3.5 H2(g)", "rev-vdW-DF2": -4.18, "r²SCAN+rVV10": -4.55, "optB88-vdW": -4.34, "RPBE": -3.18, "range": "1.37 eV, 34% of their mean size (0.37 eV without RPBE)", "signs": "agree"}, "in_rev-vdW-DF2": {"bonded": "Si to 1 Si; Cl to 1 Ni", "bonds_to_the_slab_Å": {"Si2–Si(s)": [2.34], "Cl4–Ni(s)": [2.57]}, "own_bonds_Å": {"F1–Si2": 1.6, "Si2–F3": 1.6, "Si2–Cl4": 2.11}, "bader_charge_e": -0.42, "bader_charges_e": {"F1": -0.85, "Si2": 2.0, "F3": -0.86, "Cl4": -0.71}, "work_function_eV": {"clean": 5.01, "with_it": 5.27}, "d_band_centre_of_the_bonded_atoms_when_clean_eV": -1.77, "largest_move_of_a_slab_atom_Å": 0.16, "wavenumbers_cm-1": "33 55 62 119 141 155 207 264 364 477 818 883", "poses_and_their_eV_above_it_on_the_structures_mesh": [["Si to 1 Si; Cl to 1 Ni", 0.0], ["Si to 1 Si", 0.05], ["Si to 1 Si; Cl to 1 Ni", 0.07], ["Si to 1 Ni and 1 Si; Cl to 1 Si", 0.09]], "structure_Å": "F1 0.00 0.00 3.28; Si2 -0.60 -1.01 2.20; F3 -0.25 -2.48 2.72; Cl4 -2.70 -0.84 2.45; Si(s) 0.19 -0.59 0.04; Ni(s) -3.40 -1.44 0.05"}, "run_times": ["a search for a fragment's poses with the learned potential PET-MAD (84 atoms): 415 s on 16 vCPUs (Intel Xeon).", "relaxations with a learned potential, and not DFT (84 atoms): 15 s on one shared H100.", "rev-vdW-DF2 relaxation of a slab, 6 runs (80 to 84 atoms): 40 to 183 s each on 16 vCPUs (AMD EPYC, Intel Xeon).", "rev-vdW-DF2 single point on a slab, with a search for lower electronic states, 4 runs (80 to 84 atoms): 25 to 575 s each on 16 vCPUs (AMD EPYC, Intel Xeon).", "r²SCAN+rVV10 single point on a slab, with a search for lower electronic states, 2 runs (80 to 84 atoms): 243 to 567 s each on 16 vCPUs (Intel Xeon).", "optB88-vdW single point on a slab, with a search for lower electronic states, 2 runs (80 to 84 atoms): 48 to 60 s each on 16 vCPUs (AMD EPYC, Intel Xeon).", "RPBE single point on a slab, with a search for lower electronic states, 2 runs (80 to 84 atoms): 28 to 46 s each on 16 vCPUs (AMD EPYC).", "rev-vdW-DF2 force constants of an adsorbate by finite differences in the DFT code (84 atoms): 305 s on 16 vCPUs (Intel Xeon)."]}